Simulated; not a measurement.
{"formula": "CsMn(CO3)2", "space_group": "P-1", "property": "effective masses", "method": {"name": "r²SCAN+U without spin–orbit coupling or phonons, as the bare bands' conductivity masses, averaged over each edge's carriers at 300 K", "program": "The DFT code and BoltzTraP2 26.3.1"}, "notes": ["A carrier's mass is the harmonic mean over directions.", "The distance to the next band is the least at one k-point, among the states within 0.1 eV of the edge.", "The moments are held in their order, which a real crystal may have lost at 300 K. Another order, even of nearly the same energy, can halve or double a heavy mass.", "Values are capped at 50 mₑ. A heavier mass is only rough, and the interpolation's noise can make it far too light.", "These masses can depend strongly on the U, and with the same U two codes differed by a quarter in one of our tests. Real carriers in such a crystal may hop as small polarons, which are left out.", "The remaining notes are on the crystal's structure and ground state.", "In our tests on oxides, the gap in r²SCAN with a U missed measured ones by 0.5 eV on average, and was about as often too wide as too narrow.", "r²SCAN+U can choose the wrong magnetic order, or give one to a crystal that really has none."], "caution": "Some of these results are doubtful; see the notes after them.", "structure": {"cell": {"a": 4.717, "b": 4.93, "c": 7.355, "alpha": 92.45, "beta": 106.38, "gamma": 118.21}, "sites": [["Cs", "1a", 0, 0, 0], ["Mn", "1g", 0, 0.5, 0.5], ["C", "2i", 0.4414, 0.2382, 0.6627], ["O", "2i", 0.201, 0.2956, 0.6679], ["O", "2i", 0.2767, 0.5287, 0.3429], ["O", "2i", 0.407, 0.9728, 0.6816]], "relaxed_in": "r²SCAN+U (U = 1.7 eV on Mn)", "starting_structure": "a guess, made by putting other elements into another crystal's structure, and relaxing or resizing it with learned potentials"}, "values": {"electron_mass_mₑ": 14, "electron_masses_by_direction_mₑ": {"at 2° from a": 5.7, "at 25° from [01−1]": 36, "at 3° from [111]": "over 50"}, "electron_density_of_states_mass_mₑ": 12, "effective_density_of_conduction_states_at_300_K_per_cm3": 1.1e+21, "distance_to_the_next_conduction_band_of_its_spin_eV": 2.13, "hole_mass_mₑ": 12, "hole_masses_by_direction_mₑ": {"at 19° from the normal to the ac plane": 6.1, "at 13° from a": 17, "at 7° from the normal to the ab plane": "over 50"}, "hole_density_of_states_mass_mₑ": 12, "effective_density_of_valence_states_at_300_K_per_cm3": 1e+21, "distance_to_the_next_valence_band_of_its_spin_eV": 0.37}, "ground_state": {"method": "r²SCAN+U", "program": "dft", "energy_above_hull_meV_per_atom": 0, "magnetic_order": "antiferromagnetic"}, "notes_on_the_results": {"notes": ["Electrons: 5.67 mₑ at 2° from a, 35.7 at 25° from [01−1] and 110 at 3° from [111], with a harmonic mean of 14.1. Their density-of-states mass, with all bands and valleys, is 12.5 mₑ. At the edge's own wavevector, the next band of its spin lies 2.20 eV higher. Among the states within 0.1 eV of the edge, that vertical distance falls to about 2.13 eV.", "Holes: 6.12 mₑ at 19° from the normal to the ac plane, 16.8 at 13° from a and 52 at 7° from the normal to the ab plane, with a harmonic mean of 12.4. Their density-of-states mass, with all bands and valleys, is 11.7 mₑ. At the edge's own wavevector, the next band of its spin lies 0.72 eV lower. Among the states within 0.1 eV of the edge, that vertical distance falls to about 0.37 eV.", "The gap of these bands, 1.52 eV, is well under HSE06's, 2.96, but HSE06 can overstate the gaps of such compounds, so either may be the nearer.", "The magnetic cell is twice as large as the crystal's primitive cell. That folds the bands, so the next band can be the same one, brought from another wavevector."], "on_the_method": {"known_error": "We have no test on magnets or on bands as narrow as its electrons' and holes', whose masses depend strongly on the functional and the U, and whose real carriers often hop as small polarons."}}, "run_times": {"this_property": ["r²SCAN+U single point with band energies, 4 runs (20 atoms, 144 k-points, spin-polarised): from 23 s (bands at 101 k-points) to 52 s (bands at 320 k-points) on 16 vCPUs (AMD EPYC), summing to 2.5 min.", "BoltzTraP2, band interpolation and Boltzmann transport (20 atoms, 6 bands, 372 irreducible k-points): 3 s on 4 vCPUs (Intel Xeon).", "Together these used 40 vCPU-minutes."]}}